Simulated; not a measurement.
{"formula": "Bi2TeO6", "space_group": "P2_1/c", "property": "elastic stiffness", "method": {"name": "r²SCAN, from the stresses under strains of about 1% with the atoms relaxed, at 0 K", "program": "dft", "known_error": "In our tests of r²SCAN on semiconductors and insulators without moments, the bulk modulus was typically 6% from the measured one (167 crystals), and the shear modulus 4%, mostly too high (57)."}, "notes": ["The constants are the independent ones, in Voigt's notation, with x along a and y in the plane of a and b.", "The first three moduli are a polycrystal's, as Hill's means of Reuss's and Voigt's bounds, and they give the sound speeds and the Debye temperature. The hydrostatic bulk modulus is a single crystal's, in the limit of zero pressure. The minimum conductivity is Cahill's estimate of what vibrations alone would carry in the same solid fully disordered, at high temperature, and isn't the crystal's.", "An elastically stable crystal can still have unstable vibrations.", "The values leave out spin–orbit coupling.", "The remaining notes are on the crystal's structure and ground state.", "With spin–orbit coupling a gap in r²SCAN is usually too narrow, so it needn't be nearer the real one than the gap without."], "caution": "Some of these results are doubtful; see the notes after them.", "values": {"bulk_modulus_GPa": 30.9, "shear_modulus_GPa": 21.6, "young_modulus_GPa": 52.6, "poisson_ratio": 0.22, "elastically_stable": true, "elastic_constants_GPa": {"C11": 122, "C12": 11.8, "C13": 10.1, "C22": 39.0, "C23": 26.2, "C33": 43.4, "C44": 31.8, "C55": 25.1, "C66": 20.4, "C15": 9.3, "C25": 4.2, "C35": 6.1, "C46": 6.4}, "density_g_per_cm3": 7.3, "hydrostatic_bulk_modulus_GPa": 28.4, "bulk_modulus_bounds_GPa": [28.4, 33.4], "shear_modulus_bounds_GPa": [17.4, 25.9], "universal_anisotropy_index": 2.6, "bulk_over_shear_modulus": 1.43, "young_moduli_along_x_y_z_GPa": [116, 22.9, 25.4], "linear_compressibilities_along_x_y_z_per_TPa": [6.21, 15.7, 13.2], "longitudinal_sound_speed_km_per_s": 2.86, "transverse_sound_speed_km_per_s": 1.72, "mean_sound_speed_km_per_s": 1.9, "debye_temperature_K": 224, "minimum_lattice_thermal_conductivity_W_per_m_K": 0.55}, "structure": {"cell": {"a": 5.453, "b": 6.813, "c": 9.426, "beta": 123.48}, "sites": [["Bi", "4e", 0.2901, 0.1055, 0.7693], ["Te", "2a", 0, 0, 0], ["O", "4e", 0.1354, 0.0913, 0.2248], ["O", "4e", 0.2648, 0.7799, 0.0977], ["O", "4e", 0.3117, 0.1455, 0.0067]], "relaxed_in": "r²SCAN", "starting_structure": "a calculated one from the Open Quantum Materials Database"}, "ground_state": {"method": "r²SCAN", "program": "dft", "energy_above_hull_meV_per_atom": 27, "magnetic_order": "none"}, "notes_on_the_results": {"notes": ["The crystal is so anisotropic that its polycrystal's shear modulus, and what follows from that, is only a rough guide.", "The remaining notes are on the crystal's structure and ground state.", "The crystal's relaxation moved far from the starting structure.", "The crystal lies 27 meV per atom above another structure of this formula, one from our own calculations in space group P2_1/c too but with its atoms arranged differently.", "Another structure of this formula, one from the Materials Project in space group Cmce, lies 19 meV per atom below the crystal.", "Without spin–orbit coupling, a wide gap in r²SCAN of an oxide of Bi is typically within about 10% of the measured edge of absorption."]}, "run_times": {"this_property": ["r²SCAN relaxation in a fixed cell for the elastic constants, 9 runs (18 atoms, 72 k-points): from 9 s (1 step) to 35 s (6 steps) on 16 vCPUs (AMD EPYC), summing to 3.4 min."]}}